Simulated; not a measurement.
{"material": "Au(001) on Ni₂B(101) (CuAl₂ structure)", "family": "metal films on borides", "design": {"metal": "Au(001)", "substrate": "Ni2B(101)"}, "interface": "Au(001) on Ni₂B(101) (CuAl₂ structure)", "metal_structure": "fcc", "model": "A clean film on a clean face, at 0 K. It is strained to a common cell with at least six of its atoms to a layer, and never to a smaller one or a multiple of that, even where the two lattices match, so it usually meets the face at many different sites. The work of adhesion is the work to part them, or twice the metal's surface energy if that is less. The contact angle follows from it by the Young–Dupré equation.", "method": "r²SCAN+rVV10 with PAW at 450 eV, in the DFT code. The learned potential PET-MAD searched for the face's reconstruction and the film's placing, and DFT relaxed the lowest that it found, with the ceramic's lower half held and the film's outer layers rigid. There is no dipole correction. Each material's crystal and surface energy, and an insulator's band edges, were calculated once beforehand, and aren't among this design's timed runs.", "check_against_measurements": {"summary": "The work of adhesion was compared with published wetting, mostly read at second hand (Samsonov 1973, Passerone 2006 and 2007, and others). Nearly all is of liquid drops, whose works were divided by 0.78, the median ratio of the liquids' measured tensions to the calculated surface energies. On 18 pairs, changes were 1.21 J/m² off, against 1.36 for predicting none. All 18 were calculated to wet fully, though 13 were measured at over 90°, perhaps on oxidised faces. Each value is then twice the metal's surface energy, whatever the substrate. With one disputed pair, Cu on TiB₂, the method is no better than predicting no change. The height is unchecked. Those pairs are all on TiB₂, ZrB₂ and HfB₂, so the other borides are unchecked, as are films of Sb, Bi and compounds.", "properties": {"work of adhesion": {"bar": "missed, with an error in a change of 1.21 J/m² where at most 0.45 was allowed, and 55% of signs right where 80% were needed", "least_change_taken_as_resolved": "1.3 J/m²"}}}, "known_limit": "The work to part is the strained film's, while the metal's surface energy is the unstrained one. The contact angle, the cap on the work of adhesion and any interface energy therefore mix the two, and may be biased where the strain changes the film's area by over 5%, as it does in this cell. The size of that bias wasn't calculated.", "work_of_adhesion_J_per_m2": 2.79, "work_to_part_J_per_m2": 3.03, "work_to_part_before_sides_relax_J_per_m2": 3.4, "work_to_part_by_PET_MAD_J_per_m2": 2.19, "given_back_as_sides_relax_J_per_m2": {"film": 0.3, "ceramic": 0.07}, "contact_angle_degrees": 0, "metal_surface_energy_J_per_m2": 1.39, "ceramic_surface_energy_mean_of_both_faces_J_per_m2": 2.85, "first_layer_above_highest_ceramic_atom_angstrom": 1.85, "first_layer_to_nearest_ceramic_atom": {"Au–Ni": {"least_angstrom": 2.48, "mean_angstrom": 2.58, "film_atoms": 10, "film_atoms_near_the_least": 10, "near_means_within_angstrom": 0.35}, "Au–B": {"least_angstrom": 2.23, "mean_angstrom": 2.73, "film_atoms": 10, "film_atoms_near_the_least": 5, "near_means_within_angstrom": 0.35}}, "in_the_top_angstrom_of_a_cell_of_the_bare_face": "2 Ni and 1 B", "area_angstrom2": 79.5, "film_principal_strains": [-0.0065, -0.0476], "angle_as_laid_between_film_shortest_in_plane_bond_and_face_shortest_repeat_degrees": 16.4, "k_mesh": [3, 3, 1], "crystals": ["Ni₂B is indexed in I4/mcm, with a = 4.919 Å, c = 4.199 Å, as DFT relaxed it. It started from the Crystallography Open Database's entry 1511265, which PET-MAD relaxed first."], "structure_relaxed_by_PET_MAD": {"cell_angstrom": [[1.893, 7.831, 0.0], [-9.211, 3.915, 0.0], [0.0, 0.0, 27.933]], "elements": ["Ni", "Ni", "Ni", "Ni", "Ni", "B", "B", "B", "B", "B", "Ni", "Ni", "Ni", "Ni", "Ni", "Ni", "Ni", "Ni", "Ni", "Ni", "B", "B", "B", "B", "B", "Ni", "Ni", "Ni", "Ni", "Ni", "Ni", "Ni", "Ni", "Ni", "Ni", "B", "B", "B", "B", "B", "Ni", "Ni", "Ni", "Ni", "Ni", "Ni", "Ni", "Ni", "Ni", "Ni", "B", "B", "B", "B", "B", "Ni", "Ni", "Ni", "Ni", "Ni", "Ni", "Ni", "Ni", "Ni", "Ni", "B", "B", "B", "B", "B", "Ni", "Ni", "Ni", "Ni", "Ni", "Ni", "Ni", "Ni", "Ni", "Ni", "B", "B", "B", "B", "B", "Ni", "Ni", "Ni", "Ni", "Ni", "Au", "Au", "Au", "Au", "Au", "Au", "Au", "Au", "Au", "Au", "Au", "Au", "Au", "Au", "Au", "Au", "Au", "Au", "Au", "Au", "Au", "Au", "Au", "Au", "Au", "Au", "Au", "Au", "Au", "Au", "Au", "Au", "Au", "Au", "Au", "Au", "Au", "Au", "Au", "Au"], "positions_angstrom": [[-2.849, 7.312, 5.5], [-5.827, 3.397, 5.5], [-6.912, 7.312, 5.5], [1.214, 7.312, 5.5], [-1.764, 3.397, 5.5], [-4.889, 6.822, 5.764], [-5.974, 10.737, 5.764], [0.259, 2.906, 5.764], [-0.826, 6.822, 5.764], [-3.804, 2.906, 5.764], [-3.89, 4.948, 5.913], [-4.975, 8.863, 5.913], [-7.953, 4.948, 5.913], [0.173, 4.948, 5.913], [-0.912, 8.863, 5.913], [-1.871, 5.538, 6.981], [-2.956, 9.453, 6.981], [-5.934, 5.538, 6.981], [-7.019, 9.453, 6.981], [-0.786, 1.622, 6.981], [-5.967, 7.643, 7.244], [-7.052, 11.558, 7.244], [-0.819, 3.727, 7.244], [-1.904, 7.643, 7.244], [-4.882, 3.727, 7.244], [-3.939, 7.116, 7.56], [-6.917, 3.201, 7.56], [-8.002, 7.116, 7.56], [0.124, 7.116, 7.56], [-2.854, 3.201, 7.56], [-3.942, 5.039, 8.609], [-5.027, 8.955, 8.609], [-8.004, 5.039, 8.609], [0.121, 5.039, 8.609], [-0.964, 8.955, 8.609], [-1.905, 4.539, 8.866], [-2.99, 8.454, 8.866], [-5.968, 4.539, 8.866], [-7.053, 8.454, 8.866], [-0.82, 0.624, 8.866], [-1.963, 6.631, 9.126], [-4.941, 2.716, 9.126], [-6.026, 6.631, 9.126], [-7.111, 10.546, 9.126], [-0.878, 2.716, 9.126], [-4.017, 7.185, 10.222], [-6.996, 3.281, 10.232], [-8.079, 7.193, 10.229], [0.05, 7.183, 10.215], [-2.934, 3.283, 10.224], [-2.995, 5.358, 10.468], [-4.075, 9.279, 10.45], [-7.046, 5.366, 10.472], [1.074, 5.367, 10.462], [-1.896, 1.455, 10.453], [-5.014, 4.864, 10.74], [-6.112, 8.808, 10.74], [0.139, 0.956, 10.741], [-0.958, 4.881, 10.738], [-2.046, 8.795, 10.732], [-2.074, 6.701, 11.783], [-5.062, 2.784, 11.816], [-6.102, 6.707, 11.783], [-7.222, 10.622, 11.834], [-0.955, 2.802, 11.794], [-4.121, 6.176, 12.167], [-5.208, 10.13, 12.168], [-8.142, 6.206, 12.14], [-0.055, 6.221, 12.152], [-3.025, 2.289, 12.109], [-3.061, 4.369, 12.384], [-4.168, 8.317, 12.332], [-7.074, 4.394, 12.382], [1.021, 4.405, 12.352], [-0.044, 8.328, 12.314], [-5.064, 4.951, 13.602], [-6.193, 8.886, 13.512], [0.094, 1.094, 13.508], [-1.048, 4.967, 13.478], [-2.133, 8.84, 13.39], [-5.161, 7.032, 13.63], [-6.252, 10.981, 13.61], [-0.023, 3.129, 13.623], [-1.136, 7.062, 13.563], [-4.086, 3.072, 13.629], [-3.134, 6.554, 13.9], [-4.226, 10.429, 13.966], [-7.119, 6.497, 13.889], [0.861, 6.721, 13.953], [-2.042, 2.523, 13.877], [0.725, 14.497, 15.772], [0.244, 11.57, 16.045], [-2.096, 9.933, 15.761], [-1.843, 13.42, 16.157], [-4.074, 11.932, 16.038], [-6.406, 10.453, 15.815], [-2.582, 16.061, 15.473], [-5.979, 13.802, 16.233], [0.706, 8.718, 15.804], [2.826, 12.355, 15.256], [0.696, 6.726, 17.971], [1.612, 10.661, 18.314], [-0.779, 9.077, 18.173], [0.21, 13.107, 18.299], [-2.223, 11.44, 18.233], [-4.659, 9.808, 18.031], [-1.253, 15.427, 18.046], [-3.748, 13.842, 18.224], [-6.156, 12.09, 18.315], [-5.189, 16.15, 17.927], [0.629, 14.96, 20.383], [-0.318, 11.044, 20.383], [-2.728, 9.478, 20.383], [-1.781, 13.393, 20.383], [-4.191, 11.827, 20.383], [-6.601, 10.261, 20.383], [-3.245, 15.742, 20.383], [-5.655, 14.176, 20.383], [1.146, 8.695, 20.383], [2.092, 12.61, 20.383], [0.673, 6.737, 22.433], [1.619, 10.653, 22.433], [-0.791, 9.086, 22.433], [0.156, 13.002, 22.433], [-2.254, 11.436, 22.433], [-4.664, 9.87, 22.433], [-1.308, 15.351, 22.433], [-3.718, 13.785, 22.433], [-6.128, 12.219, 22.433], [-5.182, 16.134, 22.433]]}, "structure_relaxed_by_DFT": {"cell_angstrom": [[1.893, 7.831, 0.0], [-9.211, 3.915, 0.0], [0.0, 0.0, 27.933]], "elements": ["Ni", "Ni", "Ni", "Ni", "Ni", "B", "B", "B", "B", "B", "Ni", "Ni", "Ni", "Ni", "Ni", "Ni", "Ni", "Ni", "Ni", "Ni", "B", "B", "B", "B", "B", "Ni", "Ni", "Ni", "Ni", "Ni", "Ni", "Ni", "Ni", "Ni", "Ni", "B", "B", "B", "B", "B", "Ni", "Ni", "Ni", "Ni", "Ni", "Ni", "Ni", "Ni", "Ni", "Ni", "B", "B", "B", "B", "B", "Ni", "Ni", "Ni", "Ni", "Ni", "Ni", "Ni", "Ni", "Ni", "Ni", "B", "B", "B", "B", "B", "Ni", "Ni", "Ni", "Ni", "Ni", "Ni", "Ni", "Ni", "Ni", "Ni", "B", "B", "B", "B", "B", "Ni", "Ni", "Ni", "Ni", "Ni", "Au", "Au", "Au", "Au", "Au", "Au", "Au", "Au", "Au", "Au", "Au", "Au", "Au", "Au", "Au", "Au", "Au", "Au", "Au", "Au", "Au", "Au", "Au", "Au", "Au", "Au", "Au", "Au", "Au", "Au", "Au", "Au", "Au", "Au", "Au", "Au", "Au", "Au", "Au", "Au"], "positions_angstrom": [[-2.849, 7.312, 5.5], [-5.827, 3.397, 5.5], [-6.912, 7.312, 5.5], [1.214, 7.312, 5.5], [-1.764, 3.397, 5.5], [-4.889, 6.822, 5.764], [-5.974, 10.737, 5.764], [0.259, 2.906, 5.764], [-0.826, 6.822, 5.764], [-3.804, 2.906, 5.764], [-3.89, 4.948, 5.913], [-4.975, 8.863, 5.913], [-7.953, 4.948, 5.913], [0.173, 4.948, 5.913], [-0.912, 8.863, 5.913], [-1.871, 5.538, 6.981], [-2.956, 9.453, 6.981], [-5.934, 5.538, 6.981], [-7.019, 9.453, 6.981], [-0.786, 1.622, 6.981], [-5.967, 7.643, 7.244], [-7.052, 11.558, 7.244], [-0.819, 3.727, 7.244], [-1.904, 7.643, 7.244], [-4.882, 3.727, 7.244], [-3.939, 7.116, 7.56], [-6.917, 3.201, 7.56], [-8.002, 7.116, 7.56], [0.124, 7.116, 7.56], [-2.854, 3.201, 7.56], [-3.942, 5.039, 8.609], [-5.027, 8.955, 8.609], [-8.004, 5.039, 8.609], [0.121, 5.039, 8.609], [-0.964, 8.955, 8.609], [-1.905, 4.539, 8.866], [-2.99, 8.454, 8.866], [-5.968, 4.539, 8.866], [-7.053, 8.454, 8.866], [-0.82, 0.624, 8.866], [-1.963, 6.631, 9.126], [-4.941, 2.716, 9.126], [-6.026, 6.631, 9.126], [-7.111, 10.546, 9.126], [-0.878, 2.716, 9.126], [-4.02, 7.188, 10.211], [-7.001, 3.282, 10.218], [-8.083, 7.197, 10.22], [0.048, 7.184, 10.203], [-2.936, 3.282, 10.21], [-2.995, 5.356, 10.459], [-4.082, 9.285, 10.454], [-7.047, 5.365, 10.464], [1.07, 5.37, 10.462], [-1.899, 1.455, 10.445], [-5.01, 4.86, 10.735], [-6.113, 8.799, 10.732], [0.144, 0.952, 10.737], [-0.955, 4.872, 10.732], [-2.047, 8.789, 10.722], [-2.071, 6.696, 11.754], [-5.05, 2.786, 11.79], [-6.098, 6.703, 11.76], [-7.211, 10.622, 11.812], [-0.953, 2.8, 11.773], [-4.107, 6.168, 12.125], [-5.188, 10.116, 12.124], [-8.124, 6.199, 12.096], [-0.041, 6.209, 12.116], [-3.006, 2.277, 12.068], [-3.05, 4.357, 12.366], [-4.16, 8.305, 12.318], [-7.053, 4.378, 12.364], [1.03, 4.404, 12.345], [-0.033, 8.318, 12.293], [-5.052, 4.935, 13.578], [-6.183, 8.878, 13.488], [0.112, 1.081, 13.459], [-1.049, 4.961, 13.452], [-2.118, 8.825, 13.35], [-5.149, 7.012, 13.586], [-6.227, 10.961, 13.569], [-0.011, 3.116, 13.576], [-1.117, 7.047, 13.511], [-4.064, 3.052, 13.584], [-3.123, 6.54, 13.863], [-4.199, 10.39, 13.926], [-7.106, 6.478, 13.852], [0.874, 6.714, 13.926], [-2.029, 2.487, 13.846], [0.733, 14.543, 15.711], [0.239, 11.561, 15.961], [-2.087, 9.868, 15.707], [-1.836, 13.384, 16.079], [-4.059, 11.875, 15.978], [-6.406, 10.437, 15.757], [-2.611, 16.022, 15.442], [-5.873, 13.833, 16.2], [0.807, 8.719, 15.763], [2.812, 12.342, 15.206], [0.683, 6.7, 17.884], [1.604, 10.656, 18.196], [-0.766, 9.067, 18.068], [0.19, 13.1, 18.192], [-2.232, 11.417, 18.135], [-4.657, 9.804, 17.953], [-1.239, 15.429, 17.924], [-3.73, 13.834, 18.121], [-6.175, 12.078, 18.208], [-5.176, 16.148, 17.866], [0.616, 14.96, 20.233], [-0.331, 11.045, 20.233], [-2.741, 9.479, 20.233], [-1.794, 13.394, 20.233], [-4.204, 11.828, 20.233], [-6.614, 10.262, 20.233], [-3.258, 15.743, 20.233], [-5.668, 14.177, 20.233], [1.133, 8.696, 20.233], [2.079, 12.611, 20.233], [0.66, 6.738, 22.284], [1.606, 10.654, 22.284], [-0.804, 9.087, 22.284], [0.143, 13.003, 22.284], [-2.267, 11.436, 22.284], [-4.677, 9.87, 22.284], [-1.321, 15.352, 22.284], [-3.731, 13.786, 22.284], [-6.141, 12.22, 22.284], [-5.195, 16.135, 22.284]]}, "work_of_adhesion_is_capped": "The calculated work to part is larger than the metal's own work of cohesion, so the work of adhesion is the latter. The work to part is the interface's, and a margin of under about 0.1 J/m² doesn't settle which would break first.", "run_times": ["search of a film's placings with PET-MAD (130 atoms): 124 s on 16 vCPUs (AMD EPYC).", "r²SCAN+rVV10 relaxation of a slab, 5 runs (40 to 130 atoms): 83 to 710 s each on 16 vCPUs (AMD EPYC, Intel Xeon)."]}